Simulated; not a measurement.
{"formula": "CaZrSb2", "space_group": "R3m", "property": "optical response and colour of a metal", "method": {"name": "r²SCAN+rVV10", "program": "dft", "known_error": "In our tests on 21 metals, its reflectance near 633 nm missed the measured one by 4 percentage points in the median, but by 19 to 28 in copper, TiN and AuAl₂, and in an earlier test by 38 in VN."}, "notes": ["The spectrum is that of independent particles, without local fields or spin–orbit coupling. The free electrons' damping isn't calculated, but taken as 0.1 eV. The transitions between bands are smeared by 0.1 eV, and their lifetimes, which would smooth peaks and dips, are left out.", "A reflectance is a flat surface's at normal incidence, and the colour is that of its mirror reflection in daylight. They and ε are means over polarisations. The film is free-standing and has that mean ε, and the sunlight is AM1.5G. The sphere is far smaller than the wavelength, and a value for a range is a mean over photon energy. The dip is the lowest clear local minimum from 390 to 750 nm, and its place is only rough.", "The lowest plasmon is taken as the first energy at which ε₁ rises through zero with an ε₂ under 2, or under 5 if that zero is sharp. The strongest peak of energy loss can lie far higher. Over 8 eV ε₁ often grazes zero, so the plasmon can be many eV wide, and another zero could have counted. Its energy hasn't been tested against measurement."], "structure": {"cell": {"a": 4.191, "c": 22.357}, "sites": [["Ca", "3a", 0, 0, 0], ["Zr", "3a", 0, 0, 0.1703], ["Sb", "3a", 0, 0, 0.5767], ["Sb", "3a", 0, 0, 0.7607]], "relaxed_in": "r²SCAN+rVV10", "starting_structure": "a calculated one from the Alexandria database"}, "values": {"unscreened_plasma_energy_of_free_electrons_eV": 2.8, "least_unscreened_plasma_energy_over_polarisations_eV": 2.63, "polarisation_of_plasmon_and_onset": "none, as they are those of the mean ε", "lowest_plasmon_eV": 15.05, "interband_onset_eV": null, "reflectance_percent": {"450 nm": 40, "550 nm": 34, "633 nm": 32, "650 nm": 32}, "permittivity_at_633_nm": {"ε1": 5.5, "ε2": 7.4}, "dip_in_reflectance": {"wavelength_nm": 630, "reflectance_percent": 32}, "interband_ε2": {"0.5 eV": 9.1, "0.75 eV": 11, "1 eV": 25, "1.25 eV": 22, "1.5 eV": 12, "2 eV": 7.4, "3 eV": 11, "5 eV": 9.1}, "colour_CIELAB": {"L*": 65, "a*": 0, "b*": -7, "C*": 7}, "sunlight_absorbed_by_an_opaque_piece_percent": 57, "daylight_through_a_10_nm_film_percent": 43, "width_of_hyperbolic_range_eV": 0.0, "absorption_of_a_small_sphere_in_water_um2_per_um3": {"400 to 700 nm": 13, "700 to 1350 nm": 7.9}, "mean_interband_ε2_from_800_to_2500_nm": 17}, "ground_state": {"method": "r²SCAN+rVV10", "program": "dft", "energy_above_hull_meV_per_atom": 63, "magnetic_order": "none"}, "notes_on_the_results": {"notes": ["The free electrons' plasma energy is 2.80 eV (2.9 across c and 2.6 along c). The mean ε₁ first rises through zero at 0.58 eV, but with an ε₂ of 13 that is too damped to count as a plasmon. The lowest zero that is sharp, or has little loss, is the plasmon at 15.05 eV.", "Up to 8 eV, the mean ε₂ of the transitions between bands has local peaks of 26 at 1.1 eV and 13 at 3.2 eV. It is already over 1 at 0.3 eV, the lowest energy that is looked at, so no onset is given. A clear window, in which it stays under 1 just above the plasmon, is looked for only where the plasmon lies under 5 eV.", "At 633 nm, depending on the polarisation, it reflects 30% across c and 34% along c, a contrast of 3 points by the unrounded values.", "Between 0.5 and 5 eV, a small sphere of it in water absorbs with its most prominent peak at 1.72 eV, where its cross-section for each volume is 16 μm² per μm³ and ε is −0.78 + 8.2i for the polarisation that absorbs most. By 5 eV that cross-section has risen further, to 51. The sphere's plasmon needs ε₁ near −3.5 and a small ε₂.", "From 1.20 eV to 1.75 eV, ε₁ is negative for one polarisation and positive for another, and that is the widest of several such stretches. But to count as hyperbolic it has to be larger in size than ε₂ in both, and no such range is 0.05 eV wide. Within that stretch it comes nearest at 1.48 eV, where ε is −7.3 + 15i across c and 8.1 + 8.7i along c.", "The remaining notes are on the crystal's structure and ground state.", "The crystal lies 63 meV per atom above another structure of this formula, one from Alexandria in space group R-3m."]}, "run_times": {"this_property": ["r²SCAN+rVV10 single point with independent-particle optics (4 atoms, 578 k-points, 289-point k-mesh for the optics, 69 bands, k·p interpolation between the k-points): 45 s on 4 vCPUs (Intel Xeon)."]}}